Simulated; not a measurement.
{"formula": "Sr3Lu2O5Br2", "space_group": "I4/mmm", "property": "effective masses", "method": {"name": "r²SCAN without spin–orbit coupling or phonons, as the bare bands' conductivity masses, averaged over each edge's carriers at 300 K", "program": "The DFT code and BoltzTraP2 26.3.1", "known_error": "In our tests against HSE06 with spin–orbit coupling, r²SCAN's mean masses were 8% off for the electrons of 12 semiconductors and 13% off for the holes of nine, which were mostly too light."}, "notes": ["A carrier's mass is the harmonic mean over directions.", "The distance to the next band is the least at one k-point, among the states within 0.1 eV of the edge.", "r²SCAN puts lutetium's filled 4f level too high, so it may form the valence top here or mix into it, where a real crystal's doesn't.", "Values are capped at 50 mₑ. A heavier mass is only rough, and the interpolation's noise can make it far too light.", "The remaining notes are on the crystal's structure and ground state.", "The gap in r²SCAN is typically 20 to 30% too narrow, by our tests."], "values": {"electron_mass_mₑ": 0.43, "electron_masses_by_direction_mₑ": {"in the ab plane": 0.4, "along c": 0.53}, "electron_density_of_states_mass_mₑ": 0.42, "effective_density_of_conduction_states_at_300_K_per_cm3": 6.8e+18, "conduction_bottom_at": "Γ", "distance_to_the_next_conduction_band_eV": 0.39, "hole_mass_mₑ": 1.7, "hole_masses_by_direction_mₑ": {"in the ab plane": 1.2, "along c": "over 50"}, "hole_density_of_states_mass_mₑ": 4.5, "effective_density_of_valence_states_at_300_K_per_cm3": 2.4e+20, "valence_top_at": "Γ", "distance_to_the_next_valence_band_eV": 0.0}, "structure": {"cell": {"a": 4.279, "c": 25.026}, "sites": [["Sr", "2a", 0, 0, 0], ["Sr", "4e", 0, 0, 0.1529], ["Lu", "4e", 0, 0, 0.4172], ["O", "2b", 0, 0, 0.5], ["O", "8g", 0, 0.5, 0.0941], ["Br", "4e", 0, 0, 0.2954]], "relaxed_in": "r²SCAN", "starting_structure": "a calculated one, made by putting other elements into a structure from the Materials Project or the Crystallography Open Database and relaxing it with the learned potential PET-OMat"}, "ground_state": {"method": "r²SCAN", "program": "dft", "energy_above_hull_meV_per_atom": 55, "magnetic_order": "none"}, "notes_on_the_results": {"notes": ["Holes, whose edge lies at Γ: 1.16 mₑ in the ab plane and 170 along c, with a harmonic mean of 1.74. Their density-of-states mass, with all bands and valleys, is 4.48 mₑ. Two bands meet at the edge, to within 5 meV."]}, "run_times": {"this_property": ["r²SCAN single point with band energies, 4 runs (12 atoms, 49 k-points): from 13 s (bands at 19 k-points) to 26 s (bands at 78 k-points) on 4 vCPUs (Intel Xeon), summing to 85 s.", "r²SCAN single point with band energies, 2 runs (12 atoms, 49 k-points, bands at 320 k-points): 13 to 52 s each on 16 vCPUs (Intel Xeon).", "BoltzTraP2, band interpolation and Boltzmann transport (12 atoms, 6 bands, 175 irreducible k-points): 6 s on 4 vCPUs (AMD EPYC).", "Together these used 23 vCPU-minutes."]}}